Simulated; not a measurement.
{"formula": "Ag2MgF4", "space_group": "I4/mmm", "property": "band gap", "method": {"name": "HSE06, without phonons or spin–orbit coupling, but for the values that name the coupling", "program": "dft", "known_error": "In our tests on 80 compounds of Cu or Ag, HSE06 missed the measured gap by 0.35 eV on average, and was usually too narrow."}, "notes": ["HSE06's band edges were sought on its k-mesh, at points where the ground state's bands lie at or near their edges, and where its own levels pointed to a narrower gap. So a place that symmetry doesn't fix is usually taken from those bands, and is only rough.", "Coordinates of k are in the reciprocal axes of the conventional cell."], "values": {"band_gap_eV": 3.42, "gap_type": "indirect", "valence_top_at": "near k = (0.52, 0, 0)", "conduction_bottom_at": "Γ", "least_direct_gap_eV": 3.74, "least_direct_gap_at": "Γ", "band_gap_with_spin_orbit_eV": 3.33}, "structure": {"cell": {"a": 3.872, "c": 12.28}, "sites": [["Ag", "4e", 0, 0, 0.3482], ["Mg", "2a", 0, 0, 0], ["F", "4c", 0, 0.5, 0], ["F", "4e", 0, 0, 0.1616]], "relaxed_in": "r²SCAN", "starting_structure": "a calculated one from the Alexandria database"}, "ground_state": {"method": "r²SCAN", "program": "dft", "energy_above_hull_meV_per_atom": 37, "band_gap_eV": 1.92, "magnetic_order": "none"}, "notes_on_the_results": {"notes": ["The gap with spin–orbit coupling is HSE06's, less the 0.09 eV that the coupling takes from the gap in r²SCAN on this structure."]}, "run_times": {"this_property": ["HSE06 single point with band energies (7 atoms, 147 k-points, bands at 5 k-points): 11 s on 16 vCPUs (AMD EPYC).", "r²SCAN+SOC single point with band energies (7 atoms, 100 k-points, with a search for the band edges over many further k-points): 10 s on 16 vCPUs (AMD EPYC).", "Together these used 5.6 vCPU-minutes.", "Of these, the runs added for a study of the band edges with spin–orbit coupling (methods run: r²SCAN+SOC) used 2.7 vCPU-minutes.", "A calculation may also rest on runs that weren't added for it."]}}